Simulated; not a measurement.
{"formula": "HfZr12In3", "space_group": "P4/mmm", "property": "plasma frequency and Fermi velocity", "method": {"name": "r²SCAN", "program": "The DFT code and BoltzTraP2 26.3.1", "known_error": "In our tests on 28 metals, its plasma frequencies missed the measured ones by 13% in the median and were mostly too high, most of all in the magnets Fe and FeSn, at 1.7 and 2.6 times the measured."}, "notes": ["BoltzTraP2 interpolated the bands from 396 irreducible k-points. The sums over the Fermi surface are at 300 K, without spin–orbit coupling. The plasma frequency is Drude's, unscreened. All electrons are taken to have one mean free path λ, which isn't calculated. Correlations that make electrons heavier are left out."], "values": {"plasma_frequency_eV": 2.75, "rms_fermi_velocity_1e5_m_per_s": 2.61, "resistivity_times_mean_free_path_1e-16_ohm_m2": 18.1, "lowest_plasma_frequency_eV": 2.39, "highest_plasma_frequency_eV": 2.91, "resistivity_times_mean_free_path_along_best_axis_1e-16_ohm_m2": 15.9, "resistivity_times_mean_free_path_along_worst_axis_1e-16_ohm_m2": 25.4}, "structure": {"cell": {"a": 4.482, "c": 17.985}, "sites": [["Hf", "1a", 0, 0, 0], ["Zr", "1c", 0.5, 0.5, 0], ["Zr", "1d", 0.5, 0.5, 0.5], ["Zr", "2h", 0.5, 0.5, 0.2546], ["Zr", "4i", 0, 0.5, 0.1255], ["Zr", "4i", 0, 0.5, 0.3765], ["In", "1b", 0, 0, 0.5], ["In", "2g", 0, 0, 0.2517]], "relaxed_in": "r²SCAN", "starting_structure": "a calculated one from the Alexandria database"}, "ground_state": {"method": "r²SCAN", "program": "dft", "energy_above_hull_meV_per_atom": 24, "magnetic_order": "none"}, "notes_on_the_results": {"notes": ["The plasma frequency is 2.91 eV in the ab plane and 2.39 along c, with a root mean square of 2.75. On their own k-mesh, these sums have 0.96 states per eV and atom at the Fermi level.", "The resistivity times λ is 15.9 × 10⁻¹⁶ Ω m² in the ab plane and 25.4 along c, with a harmonic mean of 18.1."]}, "run_times": {"this_property": ["r²SCAN single point with band energies, 7 runs (16 atoms, 144 k-points): from 13 s (bands at 40 k-points) to 65 s (bands at 320 k-points) on 16 vCPUs (AMD EPYC), summing to 4.6 min.", "BoltzTraP2, band interpolation and Boltzmann transport, 4 runs (16 atoms): from 3 s (14 bands, 40 irreducible k-points) to 6 s (15 bands, 396 irreducible k-points) on 4 vCPUs (AMD EPYC), summing to 16 s.", "Together these used 74 vCPU-minutes."]}}